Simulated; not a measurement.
{"formula": "CsLiAc2O4", "space_group": "Cmcm", "property": "spin–orbit splittings at the band edges", "method": {"name": "r²SCAN with spin–orbit coupling", "program": "dft", "known_error": "In our tests on 11 semiconductors with no atom heavier than tellurium, r²SCAN's split-off energies were typically 5% under the measured ones (in Carrier and Wei, arXiv:cond-mat/0403409), while its gaps are usually too narrow, and its spin splittings have had only one test against measurement (Sakano et al., arXiv:1205.3005)."}, "notes": ["The bands, and so the gap, were made self-consistent with spin–orbit coupling, with no atom moved.", "The crystal has an inversion, which with time reversal keeps every level twofold, so no band's spins are split.", "Coordinates of k are in the reciprocal axes of the conventional cell.", "The remaining notes are on the crystal's structure and ground state.", "The gap in r²SCAN is typically 20 to 30% too narrow, by our tests.", "With spin–orbit coupling a gap in r²SCAN is usually too narrow, so it needn't be nearer the real one than the gap without."], "structure": {"cell": {"a": 3.854, "b": 13.02, "c": 12.374}, "sites": [["Cs", "4c", 0, 0.1004, 0.25], ["Li", "4c", 0, 0.813, 0.25], ["Ac", "8f", 0, 0.3677, 0.0567], ["O", "4a", 0, 0, 0], ["O", "4c", 0, 0.3894, 0.25], ["O", "8f", 0, 0.2459, 0.6027]], "relaxed_in": "r²SCAN", "starting_structure": "a calculated one from the Alexandria database"}, "values": {"r²SCAN_gap_without_the_coupling_eV": 3.49, "r²SCAN_gap_with_the_coupling_eV": 3.28, "valence_top_at": "zone-boundary point k = (0.5, 0.5, 0)", "conduction_bottom_at": "zone-boundary point k = (0, 1, 0)", "valence_spin_splitting_meV": 0, "valence_spin_splitting_coefficient_α_eV_Å": 0, "conduction_spin_splitting_meV": 0, "conduction_spin_splitting_coefficient_α_eV_Å": 0}, "ground_state": {"method": "r²SCAN", "program": "dft", "energy_above_hull_meV_per_atom": 14, "magnetic_order": "none"}, "notes_on_the_results": {"notes": ["Without the coupling, the valence edge at the zone-boundary point k = (0.5, 0.5, 0) has three levels within 263 meV. With it, the second pair of levels there lies 110 meV lower than the first, and the third 399 meV lower. The closest fit to one threefold level has a split-off energy of 279 meV. That doesn't count as a value, since without the coupling another level lies only 27 meV beyond them, and may be among those pairs.", "Without the coupling, the conduction edge isn't a threefold level that lies clear of the other bands, so it gets no split-off energy."]}, "run_times": {"this_property": ["r²SCAN+SOC single point with band energies (16 atoms, 40 k-points, with a search for the band edges over many further k-points): 3.2 min on 16 vCPUs (AMD EPYC)."]}}